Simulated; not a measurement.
{"series": "Core levels after adsorption of trimethylsilyl compounds, Me3SiX, on hydroxylated monoclinic ZrO₂(-111), with 4.5 bridging OH per nm²", "what_changes": "the group X", "about": "These values are gathered from the members' own records, and the series may have further members that aren't given here. A pair of members is compared in the methods that have both. The methods disagree on it if two put it in opposite orders, each by more than any stated margin, and it's otherwise too close to tell if one is within that margin. Signs are counted likewise. A percentage is null where the mean size is within the margin. Agreement between methods doesn't show that they're right.", "quantities": [{"quantity": "Si 2p3/2 binding energy from the clean face's vacuum level, in eV", "methods_and_checks": ["Plane-wave PAW DFT in VASP 6.6.1, as the difference of total energies with and without a core hole, corrected on a surface for the hole's periodic images. Each functional takes the same structure, which r²SCAN+rVV10 in our DFT code relaxed, mostly from a learned potential's proposal. Each element's binding energies are tied to one measured line, so the functionals' agreement on their size shows little, and it's their changes between members that test them. The runs have a frozen core, and on our test molecules r²SCAN's 2p shifts of Al, Si, P and S were on average 6 to 7% larger than all-electron PySCF's, by up to 0.6 eV, and some metals' were off by as large a share or more. A small shift whose initial- and final-state parts nearly cancel can be off by a larger one. A member with unlike atoms of an element gives the sort that its note names. Unless the quantity names an element, that atom can be of another element from one member to the next, as the one that binds comes first. Outside metals each face has its own zero, its vacuum level, so a change of binding energy between faces includes that of their potentials, and spectra wouldn't show it as it stands. Members can differ in their site and coverage, and their own records have the known errors."], "members": [{"member": "SiHMe3", "note": "2p3/2 of Si in SiHMe3, bonded to H and 3 C; its sort is unchecked against measurements", "r²SCAN": 105.45, "HSE06": 105.49, "PBEsol": 105.41}, {"member": "SiMe3Cl", "note": "2p3/2 of Si in SiMe3Cl, bonded to 3 C and Cl; its sort is unchecked against measurements", "r²SCAN": 106.43, "HSE06": 106.49, "PBEsol": 106.35}, {"member": "SiMe3(OMe)", "note": "2p3/2 of Si in SiMe3(OMe), bonded to O and 3 C; its sort is unchecked against measurements", "r²SCAN": 106.16, "HSE06": 106.2, "PBEsol": 106.1}, {"member": "SiMe3(OEt)", "note": "2p3/2 of Si in SiMe3(OEt), bonded to O and 3 C; its sort is unchecked against measurements", "r²SCAN": 106.45, "HSE06": 106.51, "PBEsol": 106.37}, {"member": "SiMe3(NMe2)", "note": "2p3/2 of Si in SiMe3(NMe2), bonded to N and 3 C; its sort is unchecked against measurements", "r²SCAN": 105.7, "HSE06": 105.74, "PBEsol": 105.65}, {"member": "SiMe3(NHSiMe3)", "note": "2p3/2 of Si in SiMe3(NHSiMe3), bonded to N and 3 C; its sort is unchecked against measurements", "r²SCAN": 105.6, "HSE06": 105.64, "PBEsol": 105.57}], "agreement": {"margin": 0.1, "all methods": {"on_each_member's_sign": {"agree": 6, "disagree": 0}, "on_each_pair's_order": {"agree": 13, "disagree": 0, "too_close_to_tell": 2}}, "HSE06 against r²SCAN": {"on_each_member's_sign": {"agree": 6, "disagree": 0}, "on_each_pair's_order": {"agree": 13, "disagree": 0, "too_close_to_tell": 2}, "mean_difference": 0.0467, "mean_absolute_difference_as_percent_of_the_mean_size": 0.0, "mean_absolute_difference_in_changes_between_members_as_percent_of_their_mean_size": 2.0}, "PBEsol against r²SCAN": {"on_each_member's_sign": {"agree": 6, "disagree": 0}, "on_each_pair's_order": {"agree": 13, "disagree": 0, "too_close_to_tell": 2}, "mean_difference": -0.0567, "mean_absolute_difference_as_percent_of_the_mean_size": 0.1, "mean_absolute_difference_in_changes_between_members_as_percent_of_their_mean_size": 4.8}}}, {"quantity": "shift of the named atom's line from the free molecule's, in eV", "methods_and_checks": ["Plane-wave PAW DFT in VASP 6.6.1, as the difference of total energies with and without a core hole, corrected on a surface for the hole's periodic images. Each functional takes the same structure, which r²SCAN+rVV10 in our DFT code relaxed, mostly from a learned potential's proposal. Each element's binding energies are tied to one measured line, so the functionals' agreement on their size shows little, and it's their changes between members that test them. The runs have a frozen core, and on our test molecules r²SCAN's 2p shifts of Al, Si, P and S were on average 6 to 7% larger than all-electron PySCF's, by up to 0.6 eV, and some metals' were off by as large a share or more. A small shift whose initial- and final-state parts nearly cancel can be off by a larger one. A member with unlike atoms of an element gives the sort that its note names. Unless the quantity names an element, that atom can be of another element from one member to the next, as the one that binds comes first. Outside metals each face has its own zero, its vacuum level, so a change of binding energy between faces includes that of their potentials, and spectra wouldn't show it as it stands. Members can differ in their site and coverage, and their own records have the known errors."], "members": [{"member": "SiHMe3", "note": "2p3/2 of Si in SiHMe3, bonded to H and 3 C; counted from free SiHMe3's Si bonded to H and 3 C; its sort is unchecked against measurements", "r²SCAN": -0.52, "HSE06": -0.49, "PBEsol": -0.58}, {"member": "SiMe3Cl", "note": "2p3/2 of Si in SiMe3Cl, bonded to 3 C and Cl; counted from free SiMe3Cl's Si bonded to 3 C and Cl; its sort is unchecked against measurements", "r²SCAN": -0.48, "HSE06": -0.46, "PBEsol": -0.54}, {"member": "SiMe3(OMe)", "note": "2p3/2 of Si in SiMe3(OMe), bonded to O and 3 C; counted from free SiMe3(OMe)'s Si bonded to O and 3 C; its sort is unchecked against measurements", "r²SCAN": -0.15, "HSE06": -0.14, "PBEsol": -0.21}, {"member": "SiMe3(OEt)", "note": "2p3/2 of Si in SiMe3(OEt), bonded to O and 3 C; counted from free SiMe3(OEt)'s Si bonded to O and 3 C; its sort is unchecked against measurements", "r²SCAN": 0.21, "HSE06": 0.24, "PBEsol": 0.14}, {"member": "SiMe3(NMe2)", "note": "2p3/2 of Si in SiMe3(NMe2), bonded to N and 3 C; counted from free SiMe3(NMe2)'s Si bonded to N and 3 C; its sort is unchecked against measurements", "r²SCAN": -0.16, "HSE06": -0.14, "PBEsol": -0.21}, {"member": "SiMe3(NHSiMe3)", "note": "2p3/2 of Si in SiMe3(NHSiMe3), bonded to N and 3 C; counted from free SiMe3(NHSiMe3)'s Si bonded to N and 3 C; its sort is unchecked against measurements", "r²SCAN": -0.29, "HSE06": -0.27, "PBEsol": -0.32}], "agreement": {"margin": 0.1, "all methods": {"on_each_member's_sign": {"agree": 6, "disagree": 0}, "on_each_pair's_order": {"agree": 13, "disagree": 0, "too_close_to_tell": 2}}, "HSE06 against r²SCAN": {"on_each_member's_sign": {"agree": 6, "disagree": 0}, "on_each_pair's_order": {"agree": 13, "disagree": 0, "too_close_to_tell": 2}, "mean_difference": 0.0217, "mean_absolute_difference_as_percent_of_the_mean_size": 7.2, "mean_absolute_difference_in_changes_between_members_as_percent_of_their_mean_size": 2.7}, "PBEsol against r²SCAN": {"on_each_member's_sign": {"agree": 6, "disagree": 0}, "on_each_pair's_order": {"agree": 13, "disagree": 0, "too_close_to_tell": 2}, "mean_difference": -0.055, "mean_absolute_difference_as_percent_of_the_mean_size": 18.2, "mean_absolute_difference_in_changes_between_members_as_percent_of_their_mean_size": 4.8}}}, {"quantity": "C 1s binding energy from the clean face's vacuum level, in eV", "methods_and_checks": ["Plane-wave PAW DFT in VASP 6.6.1, as the difference of total energies with and without a core hole, corrected on a surface for the hole's periodic images. Each functional takes the same structure, which r²SCAN+rVV10 in our DFT code relaxed, mostly from a learned potential's proposal. Each element's binding energies are tied to one measured line, so the functionals' agreement on their size shows little, and it's their changes between members that test them. The runs have a frozen core, and on our test molecules r²SCAN's 2p shifts of Al, Si, P and S were on average 6 to 7% larger than all-electron PySCF's, by up to 0.6 eV, and some metals' were off by as large a share or more. A small shift whose initial- and final-state parts nearly cancel can be off by a larger one. A member with unlike atoms of an element gives the sort that its note names. Unless the quantity names an element, that atom can be of another element from one member to the next, as the one that binds comes first. Outside metals each face has its own zero, its vacuum level, so a change of binding energy between faces includes that of their potentials, and spectra wouldn't show it as it stands. Members can differ in their site and coverage, and their own records have the known errors."], "members": [{"member": "SiHMe3", "note": "1s of C in SiHMe3, bonded to 3 H and Si; its sort is unchecked against measurements", "r²SCAN": 289.35, "HSE06": 289.39, "PBEsol": 289.36}, {"member": "SiMe3Cl", "note": "1s of C in SiMe3Cl, bonded to 3 H and Si; its sort is unchecked against measurements", "r²SCAN": 289.85, "HSE06": 289.89, "PBEsol": 289.84}, {"member": "SiMe3(OMe)", "note": "1s of C in SiMe3(OMe), bonded to 3 H and Si; its sort is unchecked against measurements", "r²SCAN": 289.55, "HSE06": 289.59, "PBEsol": 289.57}, {"member": "SiMe3(OEt)", "note": "1s of C in SiMe3(OEt), bonded to 3 H and Si; its sort is unchecked against measurements", "r²SCAN": 289.53, "HSE06": 289.58, "PBEsol": 289.52}, {"member": "SiMe3(NMe2)", "note": "1s of C in SiMe3(NMe2), bonded to 3 H and N; its sort is unchecked against measurements", "r²SCAN": 290.08, "HSE06": 290.11, "PBEsol": 290.01}, {"member": "SiMe3(NHSiMe3)", "note": "1s of C in SiMe3(NHSiMe3), bonded to 3 H and Si; its sort is unchecked against measurements", "r²SCAN": 289.2, "HSE06": 289.23, "PBEsol": 289.23}], "agreement": {"margin": 0.1, "all methods": {"on_each_member's_sign": {"agree": 6, "disagree": 0}, "on_each_pair's_order": {"agree": 14, "disagree": 0, "too_close_to_tell": 1}}, "HSE06 against r²SCAN": {"on_each_member's_sign": {"agree": 6, "disagree": 0}, "on_each_pair's_order": {"agree": 14, "disagree": 0, "too_close_to_tell": 1}, "mean_difference": 0.0383, "mean_absolute_difference_as_percent_of_the_mean_size": 0.0, "mean_absolute_difference_in_changes_between_members_as_percent_of_their_mean_size": 2.2}, "PBEsol against r²SCAN": {"on_each_member's_sign": {"agree": 6, "disagree": 0}, "on_each_pair's_order": {"agree": 14, "disagree": 0, "too_close_to_tell": 1}, "mean_difference": -0.005, "mean_absolute_difference_as_percent_of_the_mean_size": 0.0, "mean_absolute_difference_in_changes_between_members_as_percent_of_their_mean_size": 10.3}}}, {"quantity": "shift from the substrate's own line, of a surface atom that the species has changed, in eV", "methods_and_checks": ["Plane-wave PAW DFT in VASP 6.6.1, as the difference of total energies with and without a core hole, corrected on a surface for the hole's periodic images. Each functional takes the same structure, which r²SCAN+rVV10 in our DFT code relaxed, mostly from a learned potential's proposal. Each element's binding energies are tied to one measured line, so the functionals' agreement on their size shows little, and it's their changes between members that test them. The runs have a frozen core, and on our test molecules r²SCAN's 2p shifts of Al, Si, P and S were on average 6 to 7% larger than all-electron PySCF's, by up to 0.6 eV, and some metals' were off by as large a share or more. A small shift whose initial- and final-state parts nearly cancel can be off by a larger one. A member with unlike atoms of an element gives the sort that its note names. Unless the quantity names an element, that atom can be of another element from one member to the next, as the one that binds comes first. Outside metals each face has its own zero, its vacuum level, so a change of binding energy between faces includes that of their potentials, and spectra wouldn't show it as it stands. Members can differ in their site and coverage, and their own records have the known errors."], "members": [{"member": "SiHMe3", "note": "3d5/2 of surface Zr bonded to 6 O and H; its sort is unchecked against measurements", "r²SCAN": -0.27, "HSE06": -0.28, "PBEsol": -0.25}, {"member": "SiMe3Cl", "note": "3d5/2 of surface Zr bonded to 6 O, and to Cl of the species; its sort is unchecked against measurements", "r²SCAN": -0.19, "HSE06": -0.2, "PBEsol": -0.17}, {"member": "SiMe3(OMe)", "note": "3d5/2 of surface Zr bonded to 6 O, and to O of the species; its sort is unchecked against measurements", "r²SCAN": 0.35, "HSE06": 0.38, "PBEsol": 0.32}, {"member": "SiMe3(OEt)", "note": "3d5/2 of surface Zr bonded to 6 O, and to O of the species; its sort is unchecked against measurements", "r²SCAN": 0.42, "HSE06": 0.46, "PBEsol": 0.39}, {"member": "SiMe3(NMe2)", "note": "3d5/2 of surface Zr bonded to 6 O, and to N of the species; its sort is unchecked against measurements", "r²SCAN": -0.08, "HSE06": -0.07, "PBEsol": -0.08}, {"member": "SiMe3(NHSiMe3)", "note": "3d5/2 of surface Zr bonded to 6 O, and to N of the species; its sort is unchecked against measurements", "r²SCAN": 0.24, "HSE06": 0.27, "PBEsol": 0.21}], "agreement": {"margin": 0.1, "all methods": {"on_each_member's_sign": {"agree": 5, "disagree": 0, "too_close_to_tell": 1}, "on_each_pair's_order": {"agree": 12, "disagree": 0, "too_close_to_tell": 3}}, "HSE06 against r²SCAN": {"on_each_member's_sign": {"agree": 5, "disagree": 0, "too_close_to_tell": 1}, "on_each_pair's_order": {"agree": 13, "disagree": 0, "too_close_to_tell": 2}, "mean_difference": 0.015, "mean_absolute_difference_as_percent_of_the_mean_size": 8.4, "mean_absolute_difference_in_changes_between_members_as_percent_of_their_mean_size": 7.2}, "PBEsol against r²SCAN": {"on_each_member's_sign": {"agree": 5, "disagree": 0, "too_close_to_tell": 1}, "on_each_pair's_order": {"agree": 12, "disagree": 0, "too_close_to_tell": 3}, "mean_difference": -0.00833, "mean_absolute_difference_as_percent_of_the_mean_size": 8.4, "mean_absolute_difference_in_changes_between_members_as_percent_of_their_mean_size": 8.0}}}, {"quantity": "O 1s binding energy from the clean face's vacuum level, in eV", "methods_and_checks": ["Plane-wave PAW DFT in VASP 6.6.1, as the difference of total energies with and without a core hole, corrected on a surface for the hole's periodic images. Each functional takes the same structure, which r²SCAN+rVV10 in our DFT code relaxed, mostly from a learned potential's proposal. Each element's binding energies are tied to one measured line, so the functionals' agreement on their size shows little, and it's their changes between members that test them. The runs have a frozen core, and on our test molecules r²SCAN's 2p shifts of Al, Si, P and S were on average 6 to 7% larger than all-electron PySCF's, by up to 0.6 eV, and some metals' were off by as large a share or more. A small shift whose initial- and final-state parts nearly cancel can be off by a larger one. A member with unlike atoms of an element gives the sort that its note names. Unless the quantity names an element, that atom can be of another element from one member to the next, as the one that binds comes first. Outside metals each face has its own zero, its vacuum level, so a change of binding energy between faces includes that of their potentials, and spectra wouldn't show it as it stands. Members can differ in their site and coverage, and their own records have the known errors."], "members": [{"member": "SiMe3(OMe)", "note": "1s of O in SiMe3(OMe), bonded to C and Si, and to Zr of the surface; its sort is unchecked against measurements", "r²SCAN": 537.52, "HSE06": 537.5, "PBEsol": 537.57}, {"member": "SiMe3(OEt)", "note": "1s of O in SiMe3(OEt), bonded to C and Si, and to Zr of the surface; its sort is unchecked against measurements", "r²SCAN": 537.68, "HSE06": 537.68, "PBEsol": 537.73}], "agreement": {"margin": 0.1, "all methods": {"on_each_member's_sign": {"agree": 2, "disagree": 0}, "on_each_pair's_order": {"agree": 1, "disagree": 0}}, "HSE06 against r²SCAN": {"on_each_member's_sign": {"agree": 2, "disagree": 0}, "on_each_pair's_order": {"agree": 1, "disagree": 0}, "mean_difference": -0.01, "mean_absolute_difference_as_percent_of_the_mean_size": 0.0, "mean_absolute_difference_in_changes_between_members_as_percent_of_their_mean_size": 12.5}, "PBEsol against r²SCAN": {"on_each_member's_sign": {"agree": 2, "disagree": 0}, "on_each_pair's_order": {"agree": 1, "disagree": 0}, "mean_difference": 0.05, "mean_absolute_difference_as_percent_of_the_mean_size": 0.0, "mean_absolute_difference_in_changes_between_members_as_percent_of_their_mean_size": 0.0}}}, {"quantity": "N 1s binding energy from the clean face's vacuum level, in eV", "methods_and_checks": ["Plane-wave PAW DFT in VASP 6.6.1, as the difference of total energies with and without a core hole, corrected on a surface for the hole's periodic images. Each functional takes the same structure, which r²SCAN+rVV10 in our DFT code relaxed, mostly from a learned potential's proposal. Each element's binding energies are tied to one measured line, so the functionals' agreement on their size shows little, and it's their changes between members that test them. The runs have a frozen core, and on our test molecules r²SCAN's 2p shifts of Al, Si, P and S were on average 6 to 7% larger than all-electron PySCF's, by up to 0.6 eV, and some metals' were off by as large a share or more. A small shift whose initial- and final-state parts nearly cancel can be off by a larger one. A member with unlike atoms of an element gives the sort that its note names. Unless the quantity names an element, that atom can be of another element from one member to the next, as the one that binds comes first. Outside metals each face has its own zero, its vacuum level, so a change of binding energy between faces includes that of their potentials, and spectra wouldn't show it as it stands. Members can differ in their site and coverage, and their own records have the known errors."], "members": [{"member": "SiMe3(NMe2)", "note": "1s of N in SiMe3(NMe2), bonded to 2 C and Si, and to Zr of the surface; its sort is unchecked against measurements", "r²SCAN": 403.59, "HSE06": 403.65, "PBEsol": 403.7}, {"member": "SiMe3(NHSiMe3)", "note": "1s of N in SiMe3(NHSiMe3), bonded to H and 2 Si, and to Zr of the surface; its sort is unchecked against measurements", "r²SCAN": 402.73, "HSE06": 402.81, "PBEsol": 402.8}], "agreement": {"margin": 0.1, "all methods": {"on_each_member's_sign": {"agree": 2, "disagree": 0}, "on_each_pair's_order": {"agree": 1, "disagree": 0}}, "HSE06 against r²SCAN": {"on_each_member's_sign": {"agree": 2, "disagree": 0}, "on_each_pair's_order": {"agree": 1, "disagree": 0}, "mean_difference": 0.07, "mean_absolute_difference_as_percent_of_the_mean_size": 0.0, "mean_absolute_difference_in_changes_between_members_as_percent_of_their_mean_size": 2.3}, "PBEsol against r²SCAN": {"on_each_member's_sign": {"agree": 2, "disagree": 0}, "on_each_pair's_order": {"agree": 1, "disagree": 0}, "mean_difference": 0.09, "mean_absolute_difference_as_percent_of_the_mean_size": 0.0, "mean_absolute_difference_in_changes_between_members_as_percent_of_their_mean_size": 4.7}}}]}